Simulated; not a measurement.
{"material": "amorphous Ge₄₄Se₅₆", "nominal_atomic_percent": {"Ge": 44.0, "Se": 56.0}, "how_its_cells_were_made": "A learned potential (a NEP) cooled 6 melts of about 100 atoms (starting temperature 1200 K) at 0.7 K/ps, under 0.3 GPa, and another, PET-MAD, annealed them. VASP, in r²SCAN+rVV10 without spin, then relaxed each glass's atoms and volume at 0 K. The melts were cooled under a load, which was chosen to bring six trial glasses near their measured densities. So fast a quench leaves more disorder than a real glass has, and the composition may really crystallise or unmix.", "cell": "Number 2 of 6. One cell's values scatter about the glass's.", "atoms_in_the_cell": {"Ge": 44, "Se": 56}, "structure": {"method": "A learned potential's quench, last relaxed in r²SCAN+rVV10 by our DFT code.", "cubic_cell_side_angstrom": 13.935, "positions_angstrom": {"Ge": [[4.69, 6.53, 5.55], [11.67, 5.52, 5.08], [0.07, 5.1, 8.81], [8.22, 3.86, 1.71], [1.74, 0.19, 7.7], [13.48, 10.95, 8.75], [0.48, 2.14, 11.64], [8.79, 7.61, 2.25], [10.99, 12.4, 2.68], [10.38, 11.58, 13.12], [2.87, 3.72, 1.31], [1.58, 6.91, 11.31], [0.33, 4.02, 0.89], [1.14, 8.91, 8.37], [5.7, 8.92, 3.8], [7.96, 4.47, 9.57], [7.84, 2.96, 6.51], [0.2, 0.51, 9.69], [9.47, 1.03, 0.07], [5.34, 5.83, 1.9], [4.83, 2.93, 9.2], [2.85, 13.92, 13.05], [5.16, 4.39, 4.17], [7.47, 0.24, 9.43], [13.08, 8.53, 6.27], [11.66, 1.73, 2.94], [8.07, 11.95, 10.61], [5.77, 2.38, 0.11], [2.97, 11.83, 1.26], [8.45, 7.29, 11.89], [1.5, 2.01, 3.83], [0.2, 7.3, 3.12], [10.94, 9.01, 3.68], [4.71, 0.2, 7.08], [6.74, 10.98, 7.19], [6.25, 8.36, 9.54], [11.94, 13.16, 5.83], [2.19, 4.65, 7.27], [2.08, 8.15, 1.26], [12.27, 2.42, 6.99], [4.34, 12.02, 4.57], [1.68, 10.76, 12.14], [9.93, 10.45, 9.9], [12.62, 5.84, 13.89]], "Se": [[9.13, 13.8, 2.17], [0.13, 6.37, 5.46], [3.11, 12.57, 11.15], [2.79, 2.26, 12.42], [10.23, 11.44, 4.7], [2.34, 11.37, 3.49], [5.32, 0.83, 10.24], [6.75, 7.9, 5.64], [10.69, 7.75, 5.9], [13.51, 7.34, 9.65], [8.0, 11.42, 12.94], [10.27, 3.26, 0.63], [13.48, 3.48, 3.21], [6.86, 2.05, 2.34], [4.53, 0.41, 4.61], [11.05, 13.81, 12.61], [2.67, 4.32, 3.86], [6.08, 10.95, 9.72], [0.43, 12.15, 6.81], [3.69, 6.64, 7.71], [6.35, 8.08, 1.6], [10.66, 1.97, 5.31], [6.29, 11.19, 3.5], [13.43, 12.4, 10.67], [13.41, 4.21, 11.03], [13.33, 1.99, 13.78], [11.54, 10.74, 1.08], [9.37, 5.15, 11.32], [3.49, 8.19, 4.15], [11.92, 0.98, 8.82], [7.6, 1.32, 12.67], [5.26, 2.83, 6.88], [9.72, 7.67, 13.85], [7.4, 13.49, 7.14], [3.37, 6.07, 0.45], [2.7, 9.07, 10.45], [6.17, 7.85, 11.98], [0.65, 1.99, 6.31], [11.13, 10.89, 7.94], [11.39, 9.97, 11.68], [4.58, 13.51, 0.74], [1.05, 12.99, 0.4], [2.56, 3.31, 9.36], [11.82, 4.66, 7.69], [0.28, 7.79, 13.34], [8.76, 2.25, 8.91], [13.01, 13.44, 3.47], [8.5, 5.38, 3.45], [8.19, 5.3, 7.37], [13.46, 9.57, 3.98], [11.9, 6.68, 2.27], [8.93, 8.26, 9.61], [6.75, 4.87, 0.09], [5.77, 4.69, 10.42], [4.24, 11.22, 6.79], [3.6, 9.97, 13.83]]}}, "density": {"method": "The volume that VASP's r²SCAN+rVV10 gave after the learned potential's quench.", "known_error": "It was about 4% under the measured density in 32 chalcogenide glasses and films.", "g_per_cm3": 4.67}, "thermal_conductivity": {"method": "Calculated by the harmonic theory of Allen and Feldman, in r²SCAN+rVV10 without spin, by our plane-wave PAW DFT code. That relaxed the cell's atoms again at its volume, to 0.003 eV/Å, and found its force constants by perturbation theory, at 300 eV and Γ. They were interpolated to 4×4×4 wavevectors, with the long-ranged forces of the Born charges. A mode's diffusivity sums its couplings to the others by the heat flux, and we gave that sum's delta function a Gaussian's standard deviation of 0.42 meV, which is four spacings of the lower half of the modes. The modes have Bose–Einstein statistics, and the structure is frozen at every temperature. Anharmonicity, the long free paths of sound waves, any electrons' heat and a film's interfaces are left out.", "known_error": "It usually reads low, and it failed its check on changes. For about 35 chalcogenide glasses and films at room temperature, it gave a median of about 0.75 of the measured value, and 0.6 to 1.15 for eight in ten. Most bulk selenides read about 0.7, as did Ge₂Sb₂Te₅, the best-measured film, while one laboratory's films and two Te-rich glasses mostly read high. It followed the changes among bulk Ge–Ga–Se glasses, but among like tellurides it did worse than assuming none. Other temperatures are unchecked, and many such glasses soften or crystallise below 600 K.", "at_300_k_w_per_m_k": 0.186, "along_x_y_and_z_at_300_k_w_per_m_k": [0.147, 0.209, 0.202], "by_temperature_w_per_m_k": {"100 K": 0.165, "150 K": 0.177, "200 K": 0.182, "250 K": 0.185, "300 K": 0.186, "400 K": 0.188, "500 K": 0.189, "600 K": 0.189}}, "dielectric_response": {"method": "Perturbation theory in r²SCAN+rVV10 by our DFT code, on one shifted k-point, with the ions' part from the harmonic modes at Γ. One soft mode can dominate that part in a cell.", "known_error": "These weren't checked against measurements, and defect levels in a quenched cell's gap can inflate them. In 99 chalcogenide cells the electronic constant was a median 6% above that of a method in VASP, and the static one 9%. In this cell, the program warned that the k-points may be too few for this response.", "electronic_dielectric_constant": 9.73, "static_dielectric_constant": 17.6, "mean_born_charges_e": {"Ge": 2.29, "Se": -1.8}}, "run_times": ["r²SCAN+rVV10 relaxation, perturbation theory with a field and Allen–Feldman sums in our DFT code (100 atoms): 978 s on 16 vCPUs (AMD EPYC)."]}